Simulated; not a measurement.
{"series": "A molecule breaks one of a surface atom's bonds (the etchant: H₂O; the proton's relay: H₂O; the atom's end groups: F₂; the atom's bonds to the solid: 2; the earlier steps: 1 × HF; the kind of bond: one to the solid)", "what_changes": "the surface and its site", "about": "These values are gathered from the members' own records, and the series may have further members that aren't given here. A pair of members is compared in the methods that have both. The methods disagree on it if two put it in opposite orders, each by more than any stated margin, and it's otherwise too close to tell if one is within that margin. Signs are counted likewise. A percentage is null where the mean size is within the margin. Agreement between methods doesn't show that they're right.", "quantities": [{"quantity": "the adsorption energy, in eV", "methods_and_checks": ["Plane-wave PAW DFT on slabs in VASP 6.6.1, with no zero-point terms. A learned potential proposed the structures, r²SCAN+rVV10 converged them, and any other method is a single point on those. Where 17 saddles from the same search were set against experiments, mostly for small molecules on silicon and metals, r²SCAN+rVV10's energy from the gas was off by 0.38 eV on average (70% of their mean size), and too low in 16. Against seven measured activation energies of eliminations from silanes, halodisilanes and germanes in the gas, r²SCAN+rVV10 with zero-point terms was off by 0.18 eV on average (8%), and missed our mark on the changes between like reactions (0.28 eV off, or about 100% of their mean size). On those molecules ωB97M-V (7%) and CCSD(T) (5%) met our marks. The highest step of one atom's removal didn't predict the measured activation energies of eight whole etches of Si and SiO₂, and missed our mark. Three of those, all by halogens or their atoms, had a stage for which no path to a stable product was found, and the other five were off by 0.8 eV on average (about 80%). These checks, and any counts of repeated searches, are from calculations in our DFT code, another code. The quickest 26 of 28 steps that were searched afresh in both codes had the same sort of outcome, though in one a search found only a part of the path. Their r²SCAN+rVV10 barriers and other energies differed by a mean 0.018 eV (under 2%), and by at most 0.05 eV but for two reaction energies (0.13 and 0.28 eV), whose searches probably found different products. The other 2 weren't compared. RPBE has no dispersion term, so can put a state that dispersion binds, as it does a large adsorbed molecule, far too high. The methods' agreement is therefore also counted without it. A value “on a cluster” is a hybrid's on the slab, corrected to the named method on a cluster that is cut from it, and so isn't independent of that hybrid's."], "members": [{"member": "amorphous SiO₂ with 4.1 OH per nm²; site 1; (*O)₂SiF₂; bond to *O (a back bond)", "note": "Its own record lists a doubt.", "r²SCAN+rVV10": -1.52, "CCSD(T) on a cluster": -1.4, "HSE06-D3(BJ)": -1.41, "rev-vdW-DF2": -1.42, "RPBE": -0.53, "ωB97M-V on a cluster": -1.4}, {"member": "α-cristobalite SiO₂(101) with 4.9 single silanols per nm²; site 1; (*O)₂SiF₂; bond to *O (a back bond)", "note": "Its own record lists a doubt. Its path starts with one bond already parted, for which no saddle was located.", "r²SCAN+rVV10": -1.44, "CCSD(T) on a cluster": -1.33, "HSE06-D3(BJ)": -1.34, "rev-vdW-DF2": -1.33, "RPBE": -0.59, "ωB97M-V on a cluster": -1.36}, {"member": "β-Si₃N₄(0001) with 6.0 NH₂ and 6.0 NH per nm²; site 1; (*N)₂SiF₂; bond to *N (a back bond)", "note": "Its own record lists a doubt. On its path the second molecule reacts by itself, and relays no proton, and the first only takes its place afterwards. In its product the site's dative bond has parted too.", "r²SCAN+rVV10": -1.21, "HSE06-D3(BJ)": -1.08, "rev-vdW-DF2": -1.09, "RPBE": -0.38, "ωB97M-V on a cluster": -1.06}], "agreement": {"margin": 0.03, "all methods but CCSD(T) on a cluster and RPBE and ωB97M-V on a cluster": {"on_each_member's_sign": {"agree": 3, "disagree": 0}, "on_each_pair's_order": {"agree": 3, "disagree": 0}}, "all methods": {"on_each_member's_sign": {"agree": 3, "disagree": 0}, "on_each_pair's_order": {"agree": 2, "disagree": 1}}, "HSE06-D3(BJ) against r²SCAN+rVV10": {"on_each_member's_sign": {"agree": 3, "disagree": 0}, "on_each_pair's_order": {"agree": 3, "disagree": 0}, "mean_difference": 0.113, "mean_absolute_difference_as_percent_of_the_mean_size": 8.2, "mean_absolute_difference_in_changes_between_members_as_percent_of_their_mean_size": 9.7}, "rev-vdW-DF2 against r²SCAN+rVV10": {"on_each_member's_sign": {"agree": 3, "disagree": 0}, "on_each_pair's_order": {"agree": 3, "disagree": 0}, "mean_difference": 0.11, "mean_absolute_difference_as_percent_of_the_mean_size": 7.9, "mean_absolute_difference_in_changes_between_members_as_percent_of_their_mean_size": 6.5}, "RPBE against r²SCAN+rVV10": {"on_each_member's_sign": {"agree": 3, "disagree": 0}, "on_each_pair's_order": {"agree": 2, "disagree": 1}, "mean_difference": 0.89, "mean_absolute_difference_as_percent_of_the_mean_size": 64.0, "mean_absolute_difference_in_changes_between_members_as_percent_of_their_mean_size": 51.6}, "ωB97M-V on a cluster against r²SCAN+rVV10": {"on_each_member's_sign": {"agree": 3, "disagree": 0}, "on_each_pair's_order": {"agree": 3, "disagree": 0}, "mean_difference": 0.117, "mean_absolute_difference_as_percent_of_the_mean_size": 8.4, "mean_absolute_difference_in_changes_between_members_as_percent_of_their_mean_size": 22.6}, "CCSD(T) on a cluster against r²SCAN+rVV10": {"on_each_member's_sign": {"agree": 2, "disagree": 0}, "on_each_pair's_order": {"agree": 1, "disagree": 0}, "mean_difference": 0.115, "mean_absolute_difference_as_percent_of_the_mean_size": 7.8, "mean_absolute_difference_in_changes_between_members_as_percent_of_their_mean_size": 12.5}}}, {"quantity": "the reaction energy, in eV", "methods_and_checks": ["Plane-wave PAW DFT on slabs in VASP 6.6.1, with no zero-point terms. A learned potential proposed the structures, r²SCAN+rVV10 converged them, and any other method is a single point on those. Where 17 saddles from the same search were set against experiments, mostly for small molecules on silicon and metals, r²SCAN+rVV10's energy from the gas was off by 0.38 eV on average (70% of their mean size), and too low in 16. Against seven measured activation energies of eliminations from silanes, halodisilanes and germanes in the gas, r²SCAN+rVV10 with zero-point terms was off by 0.18 eV on average (8%), and missed our mark on the changes between like reactions (0.28 eV off, or about 100% of their mean size). On those molecules ωB97M-V (7%) and CCSD(T) (5%) met our marks. The highest step of one atom's removal didn't predict the measured activation energies of eight whole etches of Si and SiO₂, and missed our mark. Three of those, all by halogens or their atoms, had a stage for which no path to a stable product was found, and the other five were off by 0.8 eV on average (about 80%). These checks, and any counts of repeated searches, are from calculations in our DFT code, another code. The quickest 26 of 28 steps that were searched afresh in both codes had the same sort of outcome, though in one a search found only a part of the path. Their r²SCAN+rVV10 barriers and other energies differed by a mean 0.018 eV (under 2%), and by at most 0.05 eV but for two reaction energies (0.13 and 0.28 eV), whose searches probably found different products. The other 2 weren't compared. RPBE has no dispersion term, so can put a state that dispersion binds, as it does a large adsorbed molecule, far too high. The methods' agreement is therefore also counted without it. A value “on a cluster” is a hybrid's on the slab, corrected to the named method on a cluster that is cut from it, and so isn't independent of that hybrid's."], "members": [{"member": "amorphous SiO₂ with 4.1 OH per nm²; site 1; (*O)₂SiF₂; bond to *O (a back bond)", "note": "Its own record lists a doubt.", "r²SCAN+rVV10": -0.53, "CCSD(T) on a cluster": -0.42, "HSE06-D3(BJ)": -0.48, "rev-vdW-DF2": -0.53, "RPBE": -0.32, "ωB97M-V on a cluster": -0.45}, {"member": "α-cristobalite SiO₂(101) with 4.9 single silanols per nm²; site 1; (*O)₂SiF₂; bond to *O (a back bond)", "note": "Its own record lists a doubt. It's to the lowest product found, which is at another bond or site than the path. The path's own is -0.26 eV in r²SCAN+rVV10.", "r²SCAN+rVV10": -0.33, "HSE06-D3(BJ)": -0.26, "rev-vdW-DF2": -0.28, "RPBE": -0.04}, {"member": "β-Si₃N₄(0001) with 6.0 NH₂ and 6.0 NH per nm²; site 1; (*N)₂SiF₂; bond to *N (a back bond)", "note": "Its own record lists a doubt. On its path the second molecule reacts by itself, and relays no proton, and the first only takes its place afterwards. In its product the site's dative bond has parted too.", "r²SCAN+rVV10": -1.3, "HSE06-D3(BJ)": -1.11, "rev-vdW-DF2": -1.13, "RPBE": -0.99, "ωB97M-V on a cluster": -1.18}], "agreement": {"margin": 0.03, "all methods but CCSD(T) on a cluster and RPBE and ωB97M-V on a cluster": {"on_each_member's_sign": {"agree": 3, "disagree": 0}, "on_each_pair's_order": {"agree": 3, "disagree": 0}}, "all methods": {"on_each_member's_sign": {"agree": 3, "disagree": 0}, "on_each_pair's_order": {"agree": 3, "disagree": 0}}, "HSE06-D3(BJ) against r²SCAN+rVV10": {"on_each_member's_sign": {"agree": 3, "disagree": 0}, "on_each_pair's_order": {"agree": 3, "disagree": 0}, "mean_difference": 0.103, "mean_absolute_difference_as_percent_of_the_mean_size": 14.4, "mean_absolute_difference_in_changes_between_members_as_percent_of_their_mean_size": 14.4}, "rev-vdW-DF2 against r²SCAN+rVV10": {"on_each_member's_sign": {"agree": 3, "disagree": 0}, "on_each_pair's_order": {"agree": 3, "disagree": 0}, "mean_difference": 0.0733, "mean_absolute_difference_as_percent_of_the_mean_size": 10.2, "mean_absolute_difference_in_changes_between_members_as_percent_of_their_mean_size": 17.5}, "RPBE against r²SCAN+rVV10": {"on_each_member's_sign": {"agree": 3, "disagree": 0}, "on_each_pair's_order": {"agree": 3, "disagree": 0}, "mean_difference": 0.27, "mean_absolute_difference_as_percent_of_the_mean_size": 37.5, "mean_absolute_difference_in_changes_between_members_as_percent_of_their_mean_size": 10.3}, "ωB97M-V on a cluster against r²SCAN+rVV10": {"on_each_member's_sign": {"agree": 2, "disagree": 0}, "on_each_pair's_order": {"agree": 1, "disagree": 0}, "mean_difference": 0.1, "mean_absolute_difference_as_percent_of_the_mean_size": 10.9, "mean_absolute_difference_in_changes_between_members_as_percent_of_their_mean_size": 5.2}}}]}